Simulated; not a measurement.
{"formula": "Sr2Mn(OH)6", "space_group": "P2_1/c", "property": "phonon spectrum", "method": {"name": "harmonic phonons by finite displacements in r²SCAN+U", "program": "The DFT code for the forces and phonopy 4.13 for the interpolation, with our own scripts for the force constants and sums", "known_error": "In our tests of r²SCAN on magnetic insulators, mostly with a U, the highest optical frequency at Γ, without any longitudinal shift, was typically 1% from the measured one and at worst 35% (17 crystals), and the entropy, which lacks the spins' part, up to 22% too low (4)."}, "notes": ["The force constants are from frozen waves at 8 distinct wavevectors, on a superlattice that is at least 11 Å across.", "The LO–TO splitting is from Born charges and ε∞ found by perturbation theory with PBEsol+U, on the crystal as relaxed in PBEsol+U, with a U of 3.9 eV on Mn, so the longitudinal modes and the highest frequency are less sure than the rest.", "The optical frequencies at Γ are without the shift of the longitudinal modes.", "The sums over the modes are given whether or not the crystal survives to each temperature, and leave out anharmonicity, thermal expansion and the spins' part.", "An instability between the calculated wavevectors could be missed, as could a weak one to a uniform strain.", "The Debye temperature is that of a Debye spectrum with the same mean frequency, and can lie far from the usual one, which rests on the sound waves.", "The dispersion's lines are in the reciprocal axes of the conventional cell, and run from Γ up to the wave that doubles the primitive cell. A point with * is interpolated, which is least sure for the lowest branches, and can make a real mode imaginary. At ζ = 0 the longitudinal modes have their shift for that direction.", "Wavevectors q are in the reciprocal axes of the conventional cell.", "The remaining notes are on the crystal's structure and ground state.", "In our tests on oxides of divalent Mn or Ni, the gap in r²SCAN with a U was mostly too narrow, by up to 1.8 eV.", "r²SCAN+U can choose the wrong magnetic order, or give one to a crystal that really has none."], "values": {"has_imaginary_modes": false, "highest_frequency_cm-1": 3745, "optical_frequencies_at_gamma_cm-1": [83, 86, 91, 96, 98, 111, 113, 114, 116, 122, 134, 135, 147, 158, 169, 172, 183, 183, 190, 193, 196, 200, 201, 210, 219, 224, 226, 227, 230, 233, 245, 247, 264, 264, 265, 270, 289, 293, 300, 311, 312, 322, 330, 335, 339, 354, 358, 406, 408, 415, 416, 593, 598, 627, 646, 647, 655, 656, 666, 674, 695, 708, 717, 786, 800, 814, 817, 846, 861, 890, 900, 917, 945, 953, 970, 3594, 3594, 3611, 3612, 3623, 3624, 3632, 3641, 3721, 3722, 3724, 3724], "highest_longitudinal_frequency_at_gamma_cm-1": 3745, "frequencies_at_zone_boundary_cm-1": {"q = (0, 0, 1/2)": [55, 55, 58, 58, 84, 84, 96, 96, 110, 110, 119, 119, 129, 129, 145, 145, 167, 167, 180, 180, 181, 181, 199, 199, 204, 204, 215, 215, 225, 225, 234, 234, 249, 249, 258, 258, 270, 270, 284, 284, 307, 307, 313, 313, 324, 324, 336, 336, 380, 380, 405, 405, 422, 422, 598, 598, 631, 631, 654, 654, 662, 662, 682, 682, 729, 729, 790, 790, 816, 816, 862, 862, 897, 897, 933, 933, 963, 963, 3594, 3594, 3615, 3615, 3626, 3626, 3637, 3637, 3722, 3722, 3724, 3724], "q = (1/2, 0, 0)": [56, 70, 78, 85, 86, 87, 93, 99, 101, 103, 114, 123, 126, 134, 144, 144, 157, 158, 162, 181, 182, 188, 190, 192, 199, 205, 214, 223, 226, 228, 240, 243, 252, 255, 256, 267, 270, 279, 279, 284, 294, 299, 305, 308, 319, 322, 330, 361, 363, 364, 412, 417, 421, 425, 592, 599, 614, 627, 629, 640, 657, 667, 670, 690, 695, 746, 794, 794, 811, 821, 873, 878, 904, 910, 920, 945, 955, 983, 3594, 3595, 3610, 3614, 3621, 3630, 3634, 3635, 3722, 3722, 3726, 3733], "q = (0, 1/2, 1/2)": [66, 66, 78, 78, 79, 79, 100, 100, 104, 104, 122, 122, 132, 132, 151, 151, 160, 160, 160, 160, 183, 183, 196, 196, 201, 201, 214, 214, 227, 227, 233, 233, 249, 249, 259, 259, 267, 267, 298, 298, 299, 299, 315, 315, 326, 326, 326, 326, 351, 351, 425, 425, 431, 431, 596, 596, 623, 623, 656, 656, 679, 679, 695, 695, 712, 712, 792, 792, 820, 820, 848, 848, 896, 896, 933, 933, 963, 963, 3594, 3594, 3614, 3614, 3631, 3631, 3633, 3633, 3723, 3723, 3723, 3723], "q = (0, 1/2, 0)": [68, 68, 73, 73, 89, 89, 102, 102, 106, 106, 117, 117, 124, 124, 148, 148, 151, 151, 172, 172, 180, 180, 199, 199, 206, 206, 215, 215, 222, 222, 234, 234, 247, 247, 262, 262, 268, 268, 284, 284, 312, 312, 318, 318, 322, 322, 334, 334, 347, 347, 421, 421, 430, 430, 596, 596, 623, 623, 658, 658, 676, 676, 688, 688, 724, 724, 795, 795, 820, 820, 848, 848, 896, 896, 931, 931, 963, 963, 3594, 3594, 3614, 3614, 3626, 3626, 3637, 3637, 3722, 3722, 3723, 3723], "q = (1/2, 1/2, 0)": [68, 68, 84, 84, 91, 91, 94, 94, 109, 109, 117, 117, 133, 133, 150, 150, 157, 157, 167, 167, 184, 184, 193, 193, 197, 197, 212, 212, 220, 220, 240, 240, 259, 259, 267, 267, 273, 273, 282, 282, 302, 302, 309, 309, 317, 317, 339, 339, 365, 365, 408, 408, 424, 424, 596, 596, 611, 611, 646, 646, 670, 670, 678, 678, 719, 719, 794, 794, 822, 822, 866, 866, 907, 907, 930, 930, 971, 971, 3594, 3594, 3613, 3613, 3625, 3625, 3635, 3635, 3724, 3724, 3726, 3726], "q = (1/2, 0, 1/2)": [68, 68, 73, 73, 92, 92, 95, 95, 103, 103, 117, 117, 128, 128, 138, 138, 153, 153, 178, 178, 193, 193, 198, 198, 202, 202, 207, 207, 233, 233, 236, 236, 250, 250, 262, 262, 268, 268, 287, 287, 297, 297, 312, 312, 328, 328, 340, 340, 362, 362, 414, 414, 420, 420, 593, 593, 621, 621, 641, 641, 662, 662, 678, 678, 718, 718, 794, 794, 819, 819, 874, 874, 907, 907, 938, 938, 969, 969, 3594, 3594, 3611, 3611, 3625, 3625, 3636, 3636, 3722, 3722, 3730, 3730], "q = (1/2, 1/2, 1/2)": [71, 71, 78, 78, 89, 89, 94, 94, 106, 106, 123, 123, 130, 130, 145, 145, 158, 158, 169, 169, 185, 185, 185, 185, 207, 207, 211, 211, 223, 223, 233, 233, 262, 262, 263, 263, 271, 271, 284, 284, 305, 305, 314, 314, 321, 321, 340, 340, 357, 357, 412, 412, 418, 418, 592, 592, 620, 620, 643, 643, 668, 668, 679, 679, 712, 712, 801, 801, 821, 821, 866, 866, 907, 907, 935, 935, 968, 968, 3594, 3594, 3612, 3612, 3625, 3625, 3636, 3636, 3724, 3724, 3725, 3725]}, "dispersion_cm-1": {"(ζ, 0, 0)": {"ζ = 0": [0, 0, 0, 83, 86, 91, 97, 98, 111, 113, 116, 122, 131, 135, 147, 153, 164, 169, 172, 183, 190, 193, 196, 200, 201, 207, 219, 222, 226, 227, 230, 232, 233, 247, 260, 264, 264, 270, 276, 293, 300, 311, 312, 322, 328, 330, 335, 347, 354, 358, 408, 415, 416, 421, 593, 598, 627, 646, 647, 655, 662, 666, 674, 695, 717, 743, 786, 807, 814, 817, 846, 861, 890, 900, 920, 945, 953, 970, 3594, 3594, 3612, 3613, 3624, 3632, 3636, 3641, 3721, 3722, 3724, 3731], "ζ = 1/4*": [41, 51, 67, 73, 81, 89, 100, 100, 108, 109, 121, 124, 132, 132, 135, 148, 151, 162, 177, 178, 188, 189, 192, 201, 204, 206, 211, 218, 221, 230, 236, 241, 243, 247, 260, 262, 272, 276, 278, 289, 301, 302, 306, 313, 325, 326, 339, 347, 357, 365, 409, 417, 419, 422, 592, 602, 617, 640, 641, 646, 662, 664, 677, 683, 711, 745, 789, 800, 813, 820, 860, 867, 899, 904, 921, 944, 953, 976, 3594, 3595, 3611, 3613, 3623, 3632, 3636, 3638, 3722, 3722, 3728, 3728], "ζ = 1/2": [56, 70, 78, 85, 86, 87, 93, 99, 101, 103, 114, 123, 126, 134, 144, 144, 157, 158, 162, 181, 182, 188, 190, 192, 199, 205, 214, 223, 226, 228, 240, 243, 252, 255, 256, 267, 270, 279, 279, 284, 294, 299, 305, 308, 319, 322, 330, 361, 363, 364, 412, 417, 421, 425, 592, 599, 614, 627, 629, 640, 657, 667, 670, 690, 695, 746, 794, 794, 811, 821, 873, 878, 904, 910, 920, 945, 955, 983, 3594, 3595, 3610, 3614, 3621, 3630, 3634, 3635, 3722, 3722, 3726, 3733]}, "(0, ζ, 0)": {"ζ = 0": [0, 0, 0, 83, 86, 91, 96, 99, 111, 113, 114, 116, 122, 134, 135, 148, 158, 172, 178, 183, 183, 191, 193, 196, 200, 210, 219, 224, 225, 226, 227, 230, 233, 245, 247, 264, 265, 270, 289, 289, 300, 311, 312, 322, 325, 330, 339, 344, 354, 358, 406, 415, 416, 447, 593, 598, 627, 647, 655, 656, 664, 671, 674, 695, 708, 735, 790, 800, 814, 817, 846, 863, 890, 900, 917, 945, 953, 970, 3594, 3594, 3611, 3619, 3623, 3632, 3639, 3641, 3721, 3722, 3723, 3725], "ζ = 1/4*": [38, 41, 63, 81, 90, 92, 93, 98, 110, 112, 112, 115, 120, 132, 137, 150, 156, 166, 173, 180, 182, 183, 196, 200, 202, 211, 211, 218, 222, 227, 231, 236, 244, 245, 247, 263, 270, 277, 280, 286, 307, 312, 314, 319, 323, 327, 330, 343, 349, 357, 410, 418, 420, 443, 593, 598, 620, 636, 655, 662, 667, 672, 682, 692, 713, 733, 791, 798, 816, 819, 845, 857, 892, 899, 922, 940, 957, 968, 3594, 3594, 3612, 3617, 3624, 3630, 3638, 3639, 3722, 3723, 3723, 3724], "ζ = 1/2": [68, 68, 73, 73, 89, 89, 102, 102, 106, 106, 117, 117, 124, 124, 148, 148, 151, 151, 172, 172, 180, 180, 199, 199, 206, 206, 215, 215, 222, 222, 234, 234, 247, 247, 262, 262, 268, 268, 284, 284, 312, 312, 318, 318, 322, 322, 334, 334, 347, 347, 421, 421, 430, 430, 596, 596, 623, 623, 658, 658, 676, 676, 688, 688, 724, 724, 795, 795, 820, 820, 848, 848, 896, 896, 931, 931, 963, 963, 3594, 3594, 3614, 3614, 3626, 3626, 3637, 3637, 3722, 3722, 3723, 3723]}, "(0, 0, ζ)": {"ζ = 0": [0, 0, 0, 83, 86, 91, 97, 98, 111, 113, 116, 122, 134, 135, 147, 157, 169, 171, 172, 183, 183, 190, 193, 196, 200, 201, 216, 219, 226, 227, 230, 232, 233, 245, 247, 264, 264, 270, 288, 293, 300, 311, 312, 322, 325, 330, 335, 342, 358, 381, 408, 415, 416, 420, 593, 598, 627, 646, 647, 655, 660, 666, 674, 695, 717, 727, 786, 800, 814, 817, 861, 862, 890, 900, 925, 945, 953, 970, 3594, 3594, 3612, 3617, 3624, 3632, 3640, 3641, 3721, 3722, 3724, 3727], "ζ = 1/4*": [29, 31, 46, 76, 77, 90, 98, 101, 111, 113, 113, 123, 131, 133, 145, 153, 166, 168, 177, 182, 182, 185, 195, 199, 200, 209, 210, 219, 225, 225, 232, 234, 244, 247, 248, 259, 268, 274, 287, 288, 303, 310, 311, 320, 322, 325, 335, 340, 370, 381, 405, 412, 419, 422, 595, 599, 626, 641, 649, 656, 660, 665, 676, 690, 723, 729, 786, 796, 815, 817, 861, 862, 892, 899, 927, 941, 956, 969, 3594, 3594, 3613, 3617, 3624, 3630, 3638, 3639, 3721, 3722, 3724, 3726], "ζ = 1/2": [55, 55, 58, 58, 84, 84, 96, 96, 110, 110, 119, 119, 129, 129, 145, 145, 167, 167, 180, 180, 181, 181, 199, 199, 204, 204, 215, 215, 225, 225, 234, 234, 249, 249, 258, 258, 270, 270, 284, 284, 307, 307, 313, 313, 324, 324, 336, 336, 380, 380, 405, 405, 422, 422, 598, 598, 631, 631, 654, 654, 662, 662, 682, 682, 729, 729, 790, 790, 816, 816, 862, 862, 897, 897, 933, 933, 963, 963, 3594, 3594, 3615, 3615, 3626, 3626, 3637, 3637, 3722, 3722, 3724, 3724]}}, "density_of_states": {"bin_width_cm-1": 200, "percent_of_modes": [27, 29, 7, 13, 11, 0, 0, 0, 0, 0, 0, 0, 0, 0, 0, 0, 0, 2, 11]}, "mean_frequency_cm-1": 824, "mean_frequency_by_element_cm-1": {"Sr": 128, "Mn": 189, "O": 338, "H": 1647}, "debye_temperature_of_the_mean_frequency_K": 1581, "widest_gap_cm-1": 2611, "branch_groups": [{"branches": 54, "range_cm-1": [0, 447], "kinetic_energy_percent": {"O": 63, "Sr": 22, "Mn": 11}}, {"branches": 2, "range_cm-1": [591, 603], "kinetic_energy_percent": {"H": 97}}, {"branches": 10, "range_cm-1": [611, 748], "kinetic_energy_percent": {"H": 93}}, {"branches": 4, "range_cm-1": [786, 823], "kinetic_energy_percent": {"H": 96}}, {"branches": 2, "range_cm-1": [845, 878], "kinetic_energy_percent": {"H": 96}}, {"branches": 2, "range_cm-1": [890, 910], "kinetic_energy_percent": {"H": 97}}, {"branches": 2, "range_cm-1": [917, 945], "kinetic_energy_percent": {"H": 97}}, {"branches": 2, "range_cm-1": [953, 983], "kinetic_energy_percent": {"H": 98}}, {"branches": 2, "range_cm-1": [3594, 3595], "kinetic_energy_percent": {"H": 94}}, {"branches": 6, "range_cm-1": [3610, 3643], "kinetic_energy_percent": {"H": 94}}, {"branches": 4, "range_cm-1": [3721, 3745], "kinetic_energy_percent": {"H": 94}}], "zero_point_energy_meV_per_atom": 153.2, "vibrational_free_energy_meV_per_atom": {"50 K": 153, "100 K": 151, "200 K": 143, "298 K": 128, "600 K": 51, "1000 K": -97}, "vibrational_entropy_J_per_K_mol_atoms": {"50 K": 1.3, "100 K": 4.8, "200 K": 11.9, "298 K": 17.6, "600 K": 30.2, "1000 K": 40.6}, "isochoric_heat_capacity_J_per_K_mol_atoms": {"50 K": 2.9, "100 K": 7.5, "200 K": 12.9, "298 K": 15.9, "600 K": 19.6, "1000 K": 21.3}, "isochoric_specific_heat_at_298_K_J_per_g_K": 0.716, "mean_on_site_force_constant_N_per_m": {"Sr": 117, "Mn": 155, "O": 330, "H": 272}, "rms_displacement_along_one_axis_at_298_K_Å": {"Sr": 0.1, "Mn": 0.095, "O": 0.115, "H": 0.169}, "rms_displacement_along_one_axis_at_0_K_Å": {"Sr": 0.044, "Mn": 0.046, "O": 0.068, "H": 0.14}, "rms_displacement_by_axis_at_298_K_Å": {"Sr": {"a": 0.102, "b": 0.092, "c": 0.105}, "Mn": {"a": 0.101, "b": 0.094, "c": 0.096}, "O": {"a": 0.117, "b": 0.11, "c": 0.115}, "H": {"a": 0.166, "b": 0.181, "c": 0.155}}}, "structure": {"cell": {"a": 5.802, "b": 6.238, "c": 9.996, "beta": 125}, "sites": [["Sr", "4e", 0.2799, 0.0744, 0.747], ["Mn", "2a", 0, 0, 0], ["O", "4e", 0.1428, 0.0354, 0.2546], ["O", "4e", 0.229, 0.711, 0.0532], ["O", "4e", 0.3812, 0.2081, 0.0577], ["H", "4e", 0.2947, 0.5673, 0.8146], ["H", "4e", 0.309, 0.6996, 0.9914], ["H", "4e", 0.287, 0.1856, 0.4713]], "relaxed_in": "r²SCAN+U (U = 1.7 eV on Mn)", "starting_structure": "a measured one from the Crystallography Open Database"}, "ground_state": {"method": "r²SCAN+U", "program": "dft", "energy_above_hull_meV_per_atom": 0, "magnetic_order": "antiferromagnetic"}, "notes_on_the_results": {"notes": ["The zone's boundary is listed only where a wave doubles the cell. The softest mode there has 57% of its kinetic energy on Sr, 27% on O and 15% on Mn, and moves the atoms mostly along a.", "The forces are those of its calculated antiferromagnetic order at 0 K."]}, "run_times": {"this_property": ["r²SCAN+U single point, 213 runs (spin-polarised): from 20 s (30 atoms, 64 k-points) to 81 s (60 atoms, 32 k-points) on 16 vCPUs, summing to 2.6 h.", "PBEsol+U single point, 2 runs (30 atoms, spin-polarised): 14 s (36 k-points) and 89 s (140 k-points) on 4 vCPUs (Intel Xeon).", "PBEsol+U relaxation (30 atoms, 36 k-points, spin-polarised, 6 steps): 4 s on one H100 GPU.", "PBEsol+U single point with band energies (30 atoms, 140 k-points, bands at 146 k-points, spin-polarised): 4 s on one H100 GPU.", "PBEsol+U single point with band energies (30 atoms, 140 k-points, bands at 14 k-points, spin-polarised): 28 s on 4 vCPUs (AMD EPYC 9R05).", "PBEsol+U DFPT permittivity and Born charges with their ground state (30 atoms, 60 k-points, further k-points of its own for the field's response, spin-polarised): 74 s on 16 vCPUs (AMD EPYC).", "phonopy, phonon spectrum and thermal properties from given force constants (30 atoms): 10 s on 4 vCPUs (AMD EPYC).", "phonopy, phonon density of states from given force constants (30 atoms): 5 s on 4 vCPUs (AMD EPYC).", "phonopy, phonon dispersion from given force constants (30 atoms): 2 s on 4 vCPUs (AMD EPYC).", "Together these used 43 vCPU-hours and 8 s of an H100."]}}